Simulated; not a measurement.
{"formula": "Ru2Si3", "space_group": "P-4c2", "property": "Seebeck coefficient against doping and temperature", "of": {"carriers": "holes"}, "method": {"name": "Boltzmann equation at a constant relaxation time, on r²SCAN's bands with spin–orbit coupling", "program": "The DFT code and BoltzTraP2 26.3.1", "known_error": "In our tests on 18 doped crystals with gaps under 1 eV in r²SCAN, it missed 76 measured coefficients by 24 μV/K in the median, and nine in ten by under 100. Our checks add no k-points between the lines that a note describes, so a value can occasionally be off by several times what they show, above all where many bands cross near an edge, as in a supercell."}, "notes": ["In an intermetallic compound of a transition metal, HSE06 can make the gap far too wide.", "The undoped values hang on the gap, and the coefficient above all on the assumption that electrons and holes have the same relaxation time. At 300 K they hold only for a perfect crystal, since a real one's defects can outnumber so few carriers.", "Each mass is that of one parabolic band with as many holes and the same conductivity or Seebeck coefficient. Those are of the holes alone, and count the undoped crystal's own among them.", "The values without an axis are for grains of all orientations side by side.", "While one sign of carrier conducts, the coefficient depends on how the relaxation time changes with energy, and not on its length. The second set of values has scattering in proportion to the density of states, which in doped crystals missed measurements by more, nearly always falling short, and sometimes had the wrong sign.", "Doping only moves the Fermi level in the static crystal's bands, which is crude at 10²¹ per cm³. Phonon drag and polarons are left out, and whether the crystal can be so doped or so heated isn't calculated.", "The remaining notes are on the crystal's structure and ground state.", "A real form can lie above another if it is made at high pressure or temperature. DFT can also misrank two forms, as r²SCAN puts rutile above anatase, and hcp Co above bcc.", "In an intermetallic compound, boride, carbide or silicide of a transition metal, the gap in r²SCAN can be too wide as well as too narrow."], "caution": "Some of these results are doubtful; see the notes after them.", "values": {"net_doping_per_cm3": [1e+18, 1e+19, 1e+20, 1e+21], "seebeck_coefficient_microvolt_per_K": {"300 K": [398, 208, 70, 43], "600 K": [429, 310, 150, 75], "900 K": [158, 301, 219, 103]}, "seebeck_coefficient_with_scattering_by_density_of_states_microvolt_per_K": {"300 K": [348, 162, 28, 4], "600 K": [411, 239, 65, -23], "900 K": [291, 269, 113, -15]}, "seebeck_coefficient_by_axis_microvolt_per_K": {"a": {"300 K": [396, 206, 69, 53], "600 K": [357, 312, 162, 91], "900 K": [-24, 233, 237, 120]}, "c": {"300 K": [399, 210, 71, 35], "600 K": [475, 308, 144, 62], "900 K": [354, 352, 208, 89]}}, "conductivity_over_relaxation_time_1e18_per_ohm_m_s": {"300 K": [0.067, 0.66, 5.8, 29], "600 K": [0.072, 0.58, 5.0, 27], "900 K": [0.35, 0.58, 4.0, 24]}, "conductivity_over_relaxation_time_by_axis_1e18_per_ohm_m_s": {"a": {"300 K": [0.038, 0.37, 3.1, 20], "600 K": [0.042, 0.32, 2.8, 19], "900 K": [0.27, 0.37, 2.4, 17]}, "c": {"300 K": [0.13, 1.2, 11, 47], "600 K": [0.13, 1.1, 9.4, 43], "900 K": [0.5, 1.0, 7.2, 38]}}, "undoped_seebeck_coefficient_microvolt_per_K": {"300 K": 498, "600 K": 233, "900 K": 124}, "undoped_seebeck_coefficient_with_scattering_by_density_of_states_microvolt_per_K": {"300 K": 849, "600 K": 441, "900 K": 288}, "undoped_seebeck_coefficient_by_axis_microvolt_per_K": {"a": {"300 K": 114, "600 K": -14, "900 K": -67}, "c": {"300 K": 862, "600 K": 478, "900 K": 347}}, "undoped_conductivity_over_relaxation_time_1e18_per_ohm_m_s": {"300 K": 8.5e-05, "600 K": 0.035, "900 K": 0.34}, "undoped_conductivity_over_relaxation_time_by_axis_1e18_per_ohm_m_s": {"a": {"300 K": 6.2e-05, "600 K": 0.026, "900 K": 0.27}, "c": {"300 K": 0.00013, "600 K": 0.053, "900 K": 0.46}}, "undoped_carriers_of_each_sign_per_cm3": {"300 K": 960000000000000.0, "600 K": 4.4e+17, "900 K": 5.1e+18}, "fermi_level_below_the_valence_band_top_eV": {"300 K": [-0.05, 0.02, 0.15, 0.35], "600 K": [-0.16, -0.05, 0.11, 0.34], "900 K": [-0.19, -0.13, 0.05, 0.31]}, "conductivity_mass_in_electron_masses": {"300 K": [0.42, 0.42, 0.48, 0.97], "600 K": [0.48, 0.49, 0.56, 1.1], "900 K": [0.63, 0.64, 0.71, 1.2]}, "seebeck_mass_in_electron_masses": {"300 K": [0.47, 0.48, 0.52, 1.4], "600 K": [0.55, 0.55, 0.66, 1.3], "900 K": [0.72, 0.73, 0.82, 1.2]}, "highest_power_factor_over_relaxation_time_1e10_W_per_m_K2_s": {"300 K": 6.5, "600 K": 17, "900 K": 27}, "doping_at_that_power_factor_per_cm3": {"300 K": 6e+20, "600 K": 6e+20, "900 K": 6e+20}, "seebeck_coefficient_at_that_power_factor_microvolt_per_K": {"300 K": 56, "600 K": 92, "900 K": 126}, "with_a_coefficient_of_at_least_100_microvolt_per_K": {"highest_power_factor_over_relaxation_time_1e10_W_per_m_K2_s": {"300 K": 3.3, "600 K": 16}, "doping_at_that_power_factor_per_cm3": {"300 K": 3e+19, "600 K": 5e+20}, "seebeck_coefficient_at_that_power_factor_microvolt_per_K": {"300 K": 130, "600 K": 101}}, "gap_of_these_bands_eV": 0.52}, "structure": {"cell": {"a": 5.568, "c": 8.861}, "sites": [["Ru", "2a", 0, 0, 0.25], ["Ru", "2d", 0.5, 0.5, 0], ["Ru", "4i", 0, 0.5, 0.1275], ["Si", "4e", 0.3286, 0.3286, 0.25], ["Si", "8j", 0.1443, 0.2963, 0.907]], "relaxed_in": "r²SCAN", "starting_structure": "a calculated one from the Materials Project"}, "ground_state": {"method": "r²SCAN", "program": "dft", "energy_above_hull_meV_per_atom": 27, "magnetic_order": "none"}, "notes_on_the_results": {"notes": ["The undoped crystal's own electrons and holes change the coefficient by 10 μV/K or more up to 10¹⁸ per cm³ at 600 K and up to 10¹⁹ at 900 K, and the second set's often at heavier doping and lower temperature too. Those values hang on the gap, and on giving electrons and holes the same relaxation time. HSE06 gives these bands a gap of 0.87 eV.", "The bands have a gap of 0.52 eV, against a gap of 0.52 eV without spin–orbit coupling.", "Within 0.3 eV of their top, the valence bands have maxima at Γ (one valley) and at X (2 valleys, 0.26 eV lower). Valleys with a barrier of under 15 meV between them count as one. Where two bands cross, the interpolation can make the crossing look like a valley.", "The sums count the calculated bands' states within 1.2 eV of the band edges, with BoltzTraP2's limit on the Fermi function's argument (fd._FD_XMAX) set to 60. For the second set, our script finds the mean squared velocity at each energy in bins of 0.005 meV, on up to eight randomly shifted k-meshes.", "BoltzTraP2 interpolated the bands from 290 k-points that symmetry leaves distinct, and misses further points near the edges by about 1 meV. The crystal's lattice planes lie up to 8.9 Å apart, so each k-point near a band edge was put on a line of 12 across the zone, at right angles to those planes. As a check, the sums were repeated with lines of half as many, and with a Fourier series that is smoother from one line to the next, each time with other random shifts. That changes the given tables of Seebeck coefficients and conductivities by 5% or less, with a coefficient's size taken as at least 86 μV/K and at most 500.", "The highest power factor is sought among the dopings of 10¹⁷ to 10²¹ per cm³ that give the coefficient the carriers' own sign, and leave the Fermi level within 0.5 eV of the gap. At 300 and 600 K its coefficient is under 100 μV/K in size, so the carriers' own conduction of heat would leave a poor thermoelectric.", "The remaining notes are on the crystal's structure and ground state.", "The crystal lies 27 meV per atom above another structure of this formula, one from the Materials Project in space group Pbcn."]}, "run_times": {"this_property": ["r²SCAN+SOC single point with band energies, 3 runs (20 atoms, 64 k-points): from 28 s (bands at 24 k-points) to 67 s (bands at 68 k-points) on 16 vCPUs (AMD EPYC), summing to 2.4 min.", "r²SCAN+SOC single point with band energies (20 atoms, 64 k-points, bands at 184 k-points): 4.6 min on 16 vCPUs (Intel Xeon).", "BoltzTraP2, band interpolation and Boltzmann transport, 3 runs (20 atoms, 26 bands): from 28 s to 44 s (both of those: 290 irreducible k-points) on 4 vCPUs (AMD EPYC), summing to 1.8 min.", "BoltzTraP2, band interpolation and search for valleys (20 atoms, 26 bands, 112 irreducible k-points): 3 s on 4 vCPUs (AMD EPYC).", "Together these used 2.0 vCPU-hours."]}}